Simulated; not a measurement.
{"formula": "BaCdScF7", "space_group": "Cmcm", "property": "relaxed structure and formation energy", "method": {"name": "r²SCAN", "program": "dft", "known_error": "On oxides and halides in our tests, it missed measured formation enthalpies by 0.07 eV per atom and volumes by 1% on average. Its competing phases and elements may have used any of our builds. Put on one zero, their energies agreed within 0.13 meV per atom in nine of ten, but about one magnetic run in fifty ended in another state."}, "notes": ["A learned potential took the relaxation's first steps, and DFT finished it. No distortion of lower symmetry was looked for, except any that an order of spins or orbitals brings, so the crystal may be unstable against one.", "The hull is built from a list of measured and predicted phases of these elements, in the same method. Most of those were relaxed by a learned potential and then loosely by DFT, which in a few left the potential's cell as it was.", "In our tests the cohesive energies of 22 transition metals missed by 0.4 eV per atom on average, and a compound carries its elements' errors in proportion.", "A label such as F1 counts that element's sites, in the structure's order.", "The formation energy is relative to bcc Ba, hcp Cd, hcp Sc (ferromagnetic in r²SCAN, unlike the real metal; the moments lower that metal by about 40 meV per Sc atom) and F₂ molecules.", "Our list of phases has no other structure of this formula, so none was compared.", "The gap of a halide in r²SCAN is typically 25 to 35% too narrow, by our tests."], "values": {"formation_energy_eV_per_atom": -3.738, "energy_above_hull_meV_per_atom": 3, "cohesive_energy_eV_per_atom": 5.07, "band_gap_eV": 5.74, "gap_is_direct": false, "least_direct_gap_eV": 5.8, "density_g_per_cm3": 5.17, "volume_Å3_per_atom": 13.75, "magnetic_order": "none", "dimensions_of_bonding": 3, "is_polar": false, "nearest_neighbours_Å": {"Sc–F": 2.02, "Cd–F": 2.3, "Ba–F": 2.76}, "neighbours": {"Ba": "12 F at 2.76 to 2.94 Å", "Cd": "8 F (4 at 2.30 and 4 at 2.38 Å) [CdF₈ cube]", "Sc": "7 F (1 at 2.02, 4 at 2.05 and 2 at 2.14 Å)", "F1": "1 Sc at 2.02 Å and 2 Ba at 2.76 Å", "F2": "1 Sc at 2.14 Å, 2 Cd at 2.38 Å and 1 Ba at 2.78 Å", "F3": "1 Sc at 2.05 Å, 1 Cd at 2.30 Å (Sc–F–Cd 112°) and 2 Ba at 2.82 and 2.94 Å"}, "shortest_distances_of_other_pairs_Å": {"Cd–Sc": 3.62, "Ba–Sc": 3.69, "Cd–Cd": 3.8}, "lowest_mixture_of_other_formulas": [{"formula": "Ba3Sc2F12", "space_group": "P4/mbm", "share_of_atoms": 0.567, "formation_energy_eV_per_atom": -4.279, "structure_is_by_analogy": true}, {"formula": "CdF2", "space_group": "Fm-3m", "share_of_atoms": 0.3, "formation_energy_eV_per_atom": -2.495, "structure_is_from": "the Materials Project"}, {"formula": "ScF3", "space_group": "Pm-3m", "share_of_atoms": 0.133, "formation_energy_eV_per_atom": -4.256, "structure_is_from": "the Materials Project"}], "energy_above_that_mixture_meV_per_atom": 3}, "structure": {"cell": {"a": 5.432, "b": 13.318, "c": 7.601}, "sites": [["Ba", "4c", 0, 0.2963, 0.25], ["Cd", "4a", 0, 0, 0], ["Sc", "4c", 0, 0.6087, 0.25], ["F", "4c", 0, 0.7602, 0.25], ["F", "8g", 0.2397, 0.481, 0.25], ["F", "16h", 0.2499, 0.3643, 0.553]], "relaxed_in": "r²SCAN", "before_relaxation": {"source": "a guess, made by putting other elements into another crystal's structure, and relaxing or resizing it with learned potentials", "space_group": "Cmcm", "cell": {"a": 5.416, "b": 13.272, "c": 7.645}, "sites": [["Ba", "4c", 0, 0.2966, 0.25], ["Cd", "4a", 0, 0, 0], ["Sc", "4c", 0, 0.6087, 0.25], ["F", "4c", 0, 0.761, 0.25], ["F", "8g", 0.2399, 0.4807, 0.25], ["F", "16h", 0.2496, 0.364, 0.5537]]}}, "notes_on_the_results": {"notes": ["Through its 12 F, Ba shares faces with 2 Sc, edges with 4 Ba, 6 Cd and 3 Sc, and corners with 2 Ba. Through its 8 F, Cd shares edges with 6 Ba, 2 Cd and 4 Sc. Through its 7 F, Sc shares faces with 2 Ba, and edges with 3 Ba and 4 Cd.", "The relaxed crystal is itself among the listed phases, one built by analogy with a form of BaCdCrF₇.", "No moments survive from a start with parallel spins.", "The band gap is indirect, from the zone-boundary point k = (0.5, 0.5, 0) to Γ. The least direct gap lies at Γ. Here k is in the reciprocal axes of the conventional cell."]}, "run_times": {"relaxation_and_ground_state": ["The learned potential PET-MAD, first guess at the structure, which DFT may not use (20 atoms): 18 s on 4 vCPUs (AMD EPYC).", "r²SCAN single point, 2 runs (20 atoms): 21 s (160 k-points) and 33 s (45 k-points, spin-polarised) on 4 vCPUs (Intel Xeon).", "r²SCAN relaxation (20 atoms, 45 k-points, 5 steps): 10 s on 16 vCPUs (Intel Xeon).", "r²SCAN single point with band energies (20 atoms, 45 k-points, bands at 46 k-points): 6 s on 16 vCPUs (AMD EPYC).", "r²SCAN single point with band energies (20 atoms, 45 k-points, bands at 13 k-points): 17 s on 4 vCPUs (Intel Xeon).", "Together these used 10 vCPU-minutes."]}}